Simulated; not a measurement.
{"step": "CHCCHCHC* → CCHCHC* + CH*", "face": "Ni₂Al₃(10-11)", "about": "Part of a network of reactions for the thermal atomic layer deposition of Ni2Al3 on itself. The slab was cut from the crystal at rev-vdW-DF2's lattice (a = 4.023, c = 4.895 Å), and is 8.5 Å thick, with its lowest 56% of atoms held and Al outermost. In rev-vdW-DF2 it had the lowest surface energy of 27 endings of 9 low-index faces that aren't polar, each in its smallest cell, at chemical potentials midway between those of the film's equilibria with its two neighbouring solids. In rev-vdW-DF2's tests of this slab with Cl, CO and an adatom, a finer k-mesh than the energies' moved an energy of adsorption by up to 0.01 eV (0.9%), a wider cell (where the site was the same) by 0.01 eV (0.9%), and more held layers by 0.04 eV (2.9%), where the percentages are of those energies' mean size.", "method": "Plane-wave PAW DFT in our DFT code. rev-vdW-DF2 made the structures and vibrations, from starts that learned potentials proposed, and r²SCAN+rVV10, optB88-vdW and RPBE are single points on those structures. optB88-vdW is close kin to rev-vdW-DF2, so their agreement shows little, and RPBE has no dispersion, so it binds large fragments too weakly. A star marks what is adsorbed. Each fragment is alone in its cell on a clean face, where a film that grows is crowded and rough. Energies are electronic, with no zero-point energy unless they say so. The slab is Al60Ni30, with its lowest 50 atoms held, in a cell of 1.21 nm² by 25 Å, with a dipole correction. Its k-mesh is 2×2 shifted for structures and 3×3 for energies, which are extrapolated from a Gaussian smearing of 0.2 eV. Each energy had a search for lower electronic states. rev-vdW-DF2's also tested for a magnet, and the other methods have spin only where it found one. Wavenumbers are with the slab held still, so by the reduced mass the stretch of a bond to one of its atoms is too low, by up to about half where that atom is much the lighter. Reactants and products are each at their lowest found, and apart, from runs that aren't among those timed here. Atoms count as bonded within 1.22 times the sum of their covalent radii plus 0.1 Å, and hollows of different stacking aren't told apart.", "search": "The learned potential PET-MAD began 18 scans and 40 guesses with the bonds half made, and refined the lowest, which it also tried at 24 other places. Another learned potential climbed from 32 copies of the lowest tops. DFT tried 1 of the lowest paths, and a lower one may exist. Moves between sites and conformers are taken to be faster than the step. One calculator jumped between all these structures, which is the likely cause of any warning on its trajectory's energy.", "known_errors": ["Against 15 barriers of small molecules on Ru, Rh, Ir and NiAl, derived from measurements (three are those of functionals that match molecular beams, one of them RPBE), the mean absolute error was 0.41 eV (46% of the mean size) in rev-vdW-DF2, 0.50 (55%) in r²SCAN+rVV10, 0.35 (39%) in optB88-vdW and 0.16 (18%) in RPBE. On average rev-vdW-DF2 put the 7 from the gas 0.56 eV (77%) too low, the 5 splittings on the surface 0.29 eV (31%) too low and the 3 recombinations 0.28 eV (22%) too high. In rev-vdW-DF2, 29 differences between them of over 0.2 eV (0.87 on average) were 58% off, and 86% had the right sign. So rev-vdW-DF2 missed our pass mark (0.2 eV and 25%, with differences under 50% off and 85% right in sign). RPBE met it. Trends between faces are barely tested. No measured case had a halogen, a precursor or a large ligand, or was on Mo or a silicide.", "A random 162 steps were searched again on PET-MAD alone, about three times as hard and from another seed. In rev-vdW-DF2 its top was over 0.1 eV lower (about 14% of a typical barrier) in 24, and that much higher in 11. Only 10 of the lower ones were converged saddles that lead to the products, and those were at most 0.5 eV lower.", "As a test of the program alone, VASP made r²SCAN+rVV10 single points on the same structures for 1099 steps of smaller fragments without spin. Its barriers differed from our DFT code's by a mean 0.004 eV (0.6% of their mean size), and by at most 0.03."], "outcome": "The top is a saddle that was converged on DFT's forces, with a negative curvature along its mode. DFT relaxations from its two sides gave the structures before and after it. Those could stop at 0.05 eV/Å, so either may be a shelf and no true minimum.", "top_above_the_reactants_eV": {"rev-vdW-DF2": 1.36, "r²SCAN+rVV10": 1.24, "optB88-vdW": 1.4, "RPBE": 1.43, "range": "0.19 eV, 14% of their mean size (0.16 eV without RPBE)"}, "reaction_energy_eV": {"rev-vdW-DF2": -0.62, "r²SCAN+rVV10": -0.94, "optB88-vdW": -0.58, "RPBE": -0.6, "range": "0.36 eV, 53% of their mean size (0.36 eV without RPBE)", "signs": "agree"}, "rates": {"about": "By transition-state theory, at kT/h over the highest in free energy of the top and the two sides, with no tunnelling, diffusion or count of equivalent paths. Where two fragments meet, a constant is per site, and is to be multiplied by both coverages. The adsorbate's atoms vibrate harmonically on a rigid slab, with imaginary modes and those under 50 cm⁻¹ raised to that, which understates the entropy of what is loosely bound.", "°C": [200, 300, 400], "forward": {"rev-vdW-DF2_zero_point_change_to_the_top_eV": -0.06, "rev-vdW-DF2_prefactor_over_the_top_at_300_°C_per_s": "7.8e+12", "log10_rate_constant_per_s": {"rev-vdW-DF2": [-1.0, 1.4, 3.2], "r²SCAN+rVV10": [0.2, 2.5, 4.1], "optB88-vdW": [-1.4, 1.1, 2.9], "RPBE": [-1.8, 0.8, 2.6], "range": [2.0, 1.7, 1.5], "range_without_RPBE": [1.6, 1.4, 1.2]}}, "backward": {"rev-vdW-DF2_zero_point_change_to_the_top_eV": -0.02, "rev-vdW-DF2_prefactor_over_the_top_at_300_°C_per_s": "8.2e+12", "log10_rate_constant_per_s": {"rev-vdW-DF2": [-7.9, -4.3, -1.7], "r²SCAN+rVV10": [-10.1, -6.1, -3.2], "optB88-vdW": [-7.9, -4.3, -1.7], "RPBE": [-8.6, -4.8, -2.1], "range": [2.2, 1.8, 1.5], "range_without_RPBE": [2.2, 1.8, 1.5]}}}, "in_rev-vdW-DF2": {"apart": {"CHCCHCHC*": "C to 4 Al; C to 2 Al (×2)", "CH*": "C to 4 Al", "CCHCHC*": "C to 4 Al; C to 1 Al (×2); C to 4 Al and 1 Ni"}, "along_the_path": {"before": {"eV_against_the_top_on_the_structures_mesh": -1.3, "parting_C6–C7_Å": 1.5, "bonded": "C to 4 Al; C to 2 Al (×2)"}, "top": {"eV_against_the_top_on_the_structures_mesh": 0.0, "parting_C6–C7_Å": 2.08, "bonded": "C to 4 Al (×2); C to 1 Al; C to 2 Al"}, "after": {"eV_against_the_top_on_the_structures_mesh": -1.74, "parting_C6–C7_Å": 3.13, "bonded": "C to 4 Al (×2); C to 1 Al (×2); C to 3 Al and 1 Ni"}}, "at_the_top": {"bonds_to_the_slab_Å": {"C1–Al(s)": [2.04, 2.09, 2.1, 2.15], "C2–Al(s)": [2.38], "C6–Al(s)": [1.9, 2.02], "C7–Al(s)": [2.04, 2.11, 2.32, 2.37]}, "own_bonds_Å": {"C1–C2": 1.47, "C2–H3": 1.1, "C2–C4": 1.4, "C4–H5": 1.1, "C4–C6": 1.45, "C7–H8": 1.1}, "bader_charge_e": -5.24, "bader_charges_e": {"C1": -2.09, "C2": -0.17, "H3": 0.03, "C4": -0.08, "H5": 0.02, "C6": -1.29, "C7": -1.69, "H8": 0.04}, "work_function_eV": {"clean": 3.87, "with_it": 3.66}, "largest_move_of_a_slab_atom_Å": 0.46, "wavenumbers_cm-1": "304i 164 226 288 315 340 378 396 444 520 570 716 745 789 868 885 1015 1108 1157 1327 1356 2979 2988 3007", "structure_Å": "C1 0.00 0.00 0.86; C2 0.06 0.87 2.04; H3 0.73 0.62 2.88; C4 -0.64 2.08 2.12; H5 -0.54 2.68 3.03; C6 -1.45 2.56 1.01; C7 -3.44 1.96 0.98; H8 -3.54 1.97 2.08; Al(s) 1.66 -0.97 0.02; Al(s) -1.69 0.91 -0.12; Al(s) 0.98 1.63 -0.01; Al(s) -0.95 -1.60 0.03; Al(s) -2.44 3.95 0.19; Al(s) -4.98 3.02 0.00; Al(s) -4.32 0.40 0.02"}}, "run_times": ["a search for a fragment's poses with the learned potential PET-MAD (98 atoms): 951 s on 16 vCPUs (Intel Xeon).", "a search for a step's saddles with the learned potential PET-MAD (98 atoms): 495 s on 16 vCPUs (AMD EPYC).", "rev-vdW-DF2 search for a saddle and its ends in our DFT code, with the learned potential PET-MAD choosing the steps (98 atoms): 473 s on 16 vCPUs (AMD EPYC).", "rev-vdW-DF2 relaxation of a slab in our DFT code (90 atoms): 31 s on 16 vCPUs (AMD EPYC).", "rev-vdW-DF2 single point on a slab in our DFT code, with a search for lower electronic states, 3 runs (90 to 98 atoms): 43 to 650 s each on 16 vCPUs (Intel Xeon).", "r²SCAN+rVV10 single point on a slab in our DFT code, with a search for lower electronic states, 2 runs (90 to 98 atoms): 124 to 135 s each on 16 vCPUs (AMD EPYC).", "optB88-vdW single point on a slab in our DFT code, with a search for lower electronic states, 2 runs (90 to 98 atoms): 32 to 82 s each on 16 vCPUs (AMD EPYC, Intel Xeon).", "RPBE single point on a slab in our DFT code, with a search for lower electronic states, 2 runs (90 to 98 atoms): 42 to 79 s each on 16 vCPUs (AMD EPYC, Intel Xeon).", "searches for saddles and their ends with a learned potential, and not DFT (98 atoms): 18 s on one shared H100.", "rev-vdW-DF2 force constants of an adsorbate by finite differences in our DFT code, 2 runs (98 atoms): 341 to 357 s each on 16 vCPUs (AMD EPYC, Intel Xeon)."]}